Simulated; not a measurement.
{"formula": "KNaS", "space_group": "Pnma", "property": "Seebeck coefficient against doping and temperature", "of": {"carriers": "holes"}, "method": {"name": "Boltzmann equation at a constant relaxation time, on HSE06's bands with spin–orbit coupling, as our own script fitted them to its levels and r²SCAN's", "program": "The DFT code and BoltzTraP2 26.3.1", "known_error": "In our only tests with gaps over 1 eV in r²SCAN, on three oxides and TiCoSb, whose gaps reach 2.2 eV, it fell short of all 14 measured coefficients, typically by a third. Our checks add no k-points between the lines that a note describes, so a value can occasionally be off by several times what they show, above all where many bands cross near an edge, as in a supercell."}, "notes": ["Each mass is that of one parabolic band with as many holes and the same conductivity or Seebeck coefficient.", "The values without an axis are for grains of all orientations side by side.", "While one sign of carrier conducts, the coefficient depends on how the relaxation time changes with energy, and not on its length. The second set of values has scattering in proportion to the density of states, which in doped crystals missed measurements by more, nearly always falling short, and sometimes had the wrong sign.", "Doping only moves the Fermi level in the static crystal's bands, which is crude at 10²¹ per cm³. Phonon drag and polarons are left out, and whether the crystal can be so doped or so heated isn't calculated.", "The remaining notes are on the crystal's structure and ground state.", "The gap in r²SCAN is typically 20 to 30% too narrow, by our tests."], "caution": "Some of these results are doubtful; see the notes after them.", "values": {"net_doping_per_cm3": [1e+18, 1e+19, 1e+20, 1e+21], "seebeck_coefficient_microvolt_per_K": {"300 K": [652, 455, 267, 119], "600 K": [769, 571, 375, 191], "900 K": [828, 630, 432, 240]}, "seebeck_coefficient_with_scattering_by_density_of_states_microvolt_per_K": {"300 K": [559, 362, 176, 49], "600 K": [679, 481, 286, 112], "900 K": [748, 550, 353, 166]}, "seebeck_coefficient_by_axis_microvolt_per_K": {"a": {"300 K": [622, 425, 239, 100], "600 K": [735, 537, 341, 158], "900 K": [797, 599, 401, 211]}, "b": {"300 K": [698, 500, 308, 148], "600 K": [812, 614, 417, 228], "900 K": [859, 660, 462, 267]}, "c": {"300 K": [659, 461, 270, 108], "600 K": [756, 558, 361, 173], "900 K": [813, 615, 417, 225]}}, "conductivity_over_relaxation_time_1e18_per_ohm_m_s": {"300 K": [0.009, 0.089, 0.86, 7.1], "600 K": [0.0064, 0.064, 0.63, 5.6], "900 K": [0.0048, 0.048, 0.47, 4.4]}, "conductivity_over_relaxation_time_by_axis_1e18_per_ohm_m_s": {"a": {"300 K": [0.012, 0.12, 1.1, 7.6], "600 K": [0.0067, 0.067, 0.65, 5.3], "900 K": [0.0043, 0.043, 0.42, 3.7]}, "b": {"300 K": [0.0069, 0.069, 0.7, 7.4], "600 K": [0.007, 0.07, 0.71, 7.0], "900 K": [0.0063, 0.063, 0.63, 6.2]}, "c": {"300 K": [0.0078, 0.078, 0.76, 6.3], "600 K": [0.0053, 0.053, 0.52, 4.5], "900 K": [0.0037, 0.037, 0.37, 3.3]}}, "fermi_level_below_the_valence_band_top_eV": {"300 K": [-0.13, -0.07, 0.0, 0.09], "600 K": [-0.33, -0.21, -0.09, 0.04], "900 K": [-0.56, -0.38, -0.2, -0.02]}, "conductivity_mass_in_electron_masses": {"300 K": [3.1, 3.1, 3.3, 4.0], "600 K": [4.4, 4.4, 4.5, 5.0], "900 K": [5.9, 5.9, 5.9, 6.4]}, "seebeck_mass_in_electron_masses": {"300 K": [3.4, 3.4, 3.6, 4.5], "600 K": [4.2, 4.2, 4.3, 4.5], "900 K": [4.5, 4.5, 4.5, 4.5]}, "highest_power_factor_over_relaxation_time_1e10_W_per_m_K2_s": {"300 K": 10, "600 K": 21, "900 K": 25}, "doping_at_that_power_factor_per_cm3": {"300 K": 9e+20, "600 K": 1e+21, "900 K": 1e+21}, "seebeck_coefficient_at_that_power_factor_microvolt_per_K": {"300 K": 123, "600 K": 191, "900 K": 240}, "gap_of_these_bands_eV": 3.6}, "structure": {"cell": {"a": 7.783, "b": 4.632, "c": 8.297}, "sites": [["K", "4c", 0.0121, 0.25, 0.1845], ["Na", "4c", 0.146, 0.25, 0.5757], ["S", "4c", 0.282, 0.25, 0.8953]], "relaxed_in": "r²SCAN", "starting_structure": "a calculated one from the Materials Project"}, "ground_state": {"method": "r²SCAN", "program": "dft", "energy_above_hull_meV_per_atom": 0, "magnetic_order": "none"}, "notes_on_the_results": {"notes": ["The bands are r²SCAN's, corrected by a fit to HSE06's own levels at 39 k-points. Near the edges the fit misses a point that is left out of it by about 2 meV, on average.", "The bands have a gap of 3.60 eV, against a gap of 3.21 eV in r²SCAN with spin–orbit coupling.", "Within 0.3 eV of their top, the valence bands have maxima at Γ (one valley), at Γ (one valley, 0.04 eV lower), at Γ (one valley, 0.12 eV lower), at the zone-boundary point k = (0, 0, 0.5) (one valley, shared by 2 bands, 0.21 eV lower) and further off at other points. Here k is in the reciprocal axes of the conventional cell. Valleys with a barrier of under 15 meV between them count as one. Where two bands cross, the interpolation can make the crossing look like a valley.", "The sums count the calculated bands' states within 1.2 eV of the band edges, with BoltzTraP2's limit on the Fermi function's argument (fd._FD_XMAX) set to 60. For the second set, our script finds the mean squared velocity at each energy in bins of 0.005 meV, on up to eight randomly shifted k-meshes.", "BoltzTraP2 interpolated the bands from 274 k-points that symmetry leaves distinct, and misses further points near the edges by about 1 meV. The crystal's lattice planes lie up to 8.3 Å apart, so each k-point near a band edge was put on a line of 16 across the zone, at right angles to those planes. As a check, the sums were repeated with lines of half as many, and with a Fourier series that is smoother from one line to the next, each time with other random shifts. That changes the given tables of Seebeck coefficients and conductivities by 4% or less, with a coefficient's size taken as at least 86 μV/K and at most 500.", "The highest power factor is sought among the dopings of 10¹⁷ to 10²¹ per cm³ that give the coefficient the carriers' own sign, and leave the Fermi level within 0.5 eV of the gap. At 600 and 900 K it is still rising at one of those limits."]}, "run_times": {"this_property": ["r²SCAN+SOC single point with band energies, 4 runs (12 atoms, 45 k-points): from 9 s (bands at 8 k-points) to 17 s (bands at 49 k-points) on 16 vCPUs (AMD EPYC), summing to 49 s.", "Gaussian-process model of a hybrid's correction to the bands, 3 runs: 1 to 2 s each on 4 vCPUs (AMD EPYC), summing to 5 s.", "HSE06+SOC single point with band energies, 2 runs (12 atoms, 18 k-points, light settings): 78 s (bands at 13 k-points) and 1.7 min (bands at 18 k-points) on 16 vCPUs (AMD EPYC).", "r²SCAN+SOC single point with band energies, 2 runs (12 atoms, 45 k-points): 48 s (bands at 95 k-points) and 53 s (bands at 94 k-points) on 16 vCPUs (Intel Xeon).", "BoltzTraP2, band interpolation and Boltzmann transport, 3 runs (12 atoms, 11 bands): from 13 s to 14 s (both of those: 274 irreducible k-points) on 4 vCPUs (AMD EPYC), summing to 41 s.", "BoltzTraP2, band interpolation and search for valleys (12 atoms, 11 bands, 91 irreducible k-points): 3 s on 4 vCPUs (AMD EPYC).", "Together these used 91 vCPU-minutes."]}}